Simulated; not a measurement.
{"formula": "SrPa2PuO8", "space_group": "I-4m2", "property": "magnetic ground state among collinear orders", "method": {"name": "r²SCAN", "program": "dft", "known_error": "On compounds of Ce, Yb and the actinides in our tests, it told rightly whether a magnet has a net moment or is an antiferromagnet in 29 of 41, and gave moments to 30 of 43 that have no magnetic order."}, "notes": ["The moments are spins alone, and a site's is that within a sphere whose radius is about 0.4 of its atom's shortest bond.", "The values with spin–orbit coupling rest on a further run, with no atom moved and the spins started along c. All the others leave it out. A small change in an actinide's spin doesn't show that the coupling matters little.", "Few compounds of Pa have been made, so a missing competing phase is likelier than usual.", "A partly filled 5f shell has several states in r²SCAN, and a calculation can end in one that is up to 0.1 eV per atom above the lowest, with another gap and another ranking of the magnetic orders.", "The moments on plutonium are the spins alone, without the orbital moment, which opposes the spin and is usually as large or larger. The real moments on plutonium, and their order, may be quite different, or they may vanish.", "r²SCAN puts the filled 5f levels of plutonium too high and the empty ones too low, so the real gap may be much wider than r²SCAN's, as it was by 1.5 to 2 eV in our tests of three dioxides."], "caution": "Some of these results are doubtful; see the notes after them.", "values": {"magnetic_order": "ferromagnetic", "kind_of_order_is_decided_in_this_method": false, "net_moment_μB_per_formula_unit": 4.0, "magnetisation_T": 0.29, "site_moments_μB": {"Pu": 3.63}, "with_spin_orbit": {"sizes_of_spin_moments_μB": {"Pu": 3.47}, "net_spin_moment_μB_per_formula_unit": 3.85}, "without_it_on_the_same_k_points": {"sizes_of_spin_moments_μB": {"Pu": 3.63}, "net_spin_moment_μB_per_formula_unit": 4.0}, "list_of_orders_from_another_structure_or_filling": [{"order": "spins opposed in half of the Pu–Pu pairs at 5.46 Å and half at 6.64 Å", "energy_meV_per_magnetic_atom": -333}, {"order": "spins opposed in all of the Pu–Pu pairs at 5.46 Å and half at 6.64 Å", "energy_meV_per_magnetic_atom": -295}, {"order": "parallel spins", "energy_meV_per_magnetic_atom": 0}, {"order": "spins opposed in none of the Pu–Pu pairs at 5.46 Å and all at 6.64 Å", "energy_meV_per_magnetic_atom": 1.3}]}, "structure": {"cell": {"a": 5.46, "c": 10.803}, "sites": [["Sr", "2a", 0, 0, 0], ["Pa", "2b", 0, 0, 0.5], ["Pa", "2c", 0, 0.5, 0.25], ["Pu", "2d", 0, 0.5, 0.75], ["O", "16j", 0.2326, 0.2399, 0.3703]], "relaxed_in": "r²SCAN", "starting_structure": "a calculated one from the Alexandria database"}, "ground_state": {"method": "r²SCAN", "program": "dft", "energy_above_hull_meV_per_atom": 33}, "notes_on_the_results": {"notes": ["Opposed spins lay about as low or lower in the rougher runs, and that order may not have been relaxed in the structure by which parallel spins then gained, so the kind of order isn't decided.", "By their coarse meshes of k-points, the list's energies can be several meV off.", "This is the lowest state found from six collinear starts. The list's distances and energies, per Pu, are from rougher runs with fewer k-points, on the structure to which parallel spins first relaxed. With the two compared states relaxed and with the full k-points, the best other state lies 0.6 meV per Pu higher. In the list, the states at 0 and +1.3 are metals.", "Parallel spins gain 369 meV per Pu on leaving the crystal's symmetry, under which the electrons share a degenerate level's orbitals equally. That comes from filling some of those orbitals rather than others, together with the distortion, and mostly from the filling if the atoms hardly move.", "Spin–orbit coupling, which the search of orders leaves out, splits an f shell's levels by itself, so the real crystal may gain nothing by distorting.", "A distortion to a lower symmetry strains the crystal by up to 0.3%, which is averaged out in the structure that is given.", "The list is from before parallel spins gained 369 meV per Pu, so its differences hold much of that gain, and aren't couplings of the spins."]}}